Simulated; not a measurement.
{"formula": "YNi3", "space_group": "R-3m", "property": "optical response and colour of a metal", "method": {"name": "r²SCAN", "program": "dft", "known_error": "In our tests on 21 metals, its reflectance near 633 nm missed the measured one by 4 percentage points in the median, but by 19 to 28 in copper, TiN and AuAl₂, and in an earlier test by 38 in VN."}, "notes": ["The spectrum is that of independent particles, without local fields or spin–orbit coupling. The free electrons' damping isn't calculated, but taken as 0.1 eV. The transitions between bands are smeared by 0.1 eV, and their lifetimes, which would smooth peaks and dips, are left out.", "A reflectance is a flat surface's at normal incidence, and the colour is that of its mirror reflection in daylight. They and ε are means over polarisations. The film is free-standing and has that mean ε, and the sunlight is AM1.5G. The sphere is far smaller than the wavelength, and a value for a range is a mean over photon energy.", "These are the figures of the magnetic order that is given, and can change much with that order. The plasma energy and colour can be far off if the moments are false.", "The lowest plasmon is taken as the first energy at which ε₁ rises through zero with an ε₂ under 2, or under 5 if that zero is sharp. The strongest peak of energy loss can lie far higher. Over 8 eV ε₁ often grazes zero, so the plasmon can be many eV wide, and another zero could have counted. Its energy hasn't been tested against measurement."], "caution": "The crystal's structure or ground state is in some doubt; see the notes after the results.", "values": {"unscreened_plasma_energy_of_free_electrons_eV": 2.82, "least_unscreened_plasma_energy_over_polarisations_eV": 2.57, "polarisation_of_plasmon_and_onset": "across c", "lowest_plasmon_eV": 10.35, "interband_onset_eV": null, "reflectance_percent": {"450 nm": 58, "550 nm": 62, "633 nm": 62, "650 nm": 63}, "permittivity_at_633_nm": {"ε1": -6.4, "ε2": 23}, "interband_ε2": {"0.5 eV": 87, "0.75 eV": 66, "1 eV": 50, "1.25 eV": 37, "1.5 eV": 31, "2 eV": 23, "3 eV": 12, "5 eV": 7.0}, "plasmonic_quality_−ε1/ε2_at_633_nm": 0.27, "colour_CIELAB": {"L*": 83, "a*": 0, "b*": 3, "C*": 3}, "sunlight_absorbed_by_an_opaque_piece_percent": 36, "daylight_through_a_10_nm_film_percent": 21, "width_of_hyperbolic_range_eV": 0.0, "absorption_of_a_small_sphere_in_water_um2_per_um3": {"400 to 700 nm": 16, "700 to 1350 nm": 4.0}, "mean_interband_ε2_from_800_to_2500_nm": 52}, "structure": {"cell": {"a": 4.931, "c": 24.136}, "sites": [["Y", "3a", 0, 0, 0], ["Y", "6c", 0, 0, 0.1387], ["Ni", "3b", 0, 0, 0.5], ["Ni", "6c", 0, 0, 0.3332], ["Ni", "18h", 0.1662, 0.8338, 0.2522]], "relaxed_in": "r²SCAN", "starting_structure": "a measured one from the Crystallography Open Database"}, "ground_state": {"method": "r²SCAN", "program": "dft", "energy_above_hull_meV_per_atom": 0, "magnetic_order": "ferromagnetic"}, "notes_on_the_results": {"notes": ["The free electrons' plasma energy is 2.82 eV (2.9 across c and 2.6 along c). The plasmon is given for light polarised across c, where the crystal conducts best. With the transitions between bands, the lowest plasmon lies at 10.35 eV, where that polarisation's ε₁ rises through zero and ε₂, with the free electrons' part, is 1.9.", "For light polarised across c, the ε₂ of the transitions between bands is already over 1 at 0.3 eV, the lowest energy that is looked at, so no onset is given. A clear window, in which it stays under 1 just above the plasmon, is looked for only where the plasmon lies under 5 eV.", "At 633 nm, depending on the polarisation, it reflects 61% across c and 66% along c, a contrast of 5 points.", "The absorption of a small sphere of it in water has no strong, clear peak between 0.5 and 5 eV, but rises to 74 μm² per μm³ by 5 eV. The sphere's plasmon needs ε₁ near −3.5 and a small ε₂.", "The remaining notes are on the crystal's structure and ground state.", "DFT often gives a metal weak moments that the real one lacks, so this one's may not be real."]}, "run_times": {"this_property": ["r²SCAN single point with independent-particle optics (12 atoms, 512 k-points, 113 empty bands, spin-polarised): 3.8 h on 16 vCPUs (AMD EPYC)."]}}